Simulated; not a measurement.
{"material": "amorphous Zn₆₄Ge₃₀In₆ oxide", "nominal_atomic_percent": {"Ge": 12.88, "In": 2.58, "O": 57.08, "Zn": 27.47}, "how_its_cells_were_made": "The learned potential PET-MAD-S 1.6 cooled 6 melts of about 99 atoms (starting temperature 2900 to 3500 K) at 63 to 78 K/ps, with its pressure corrected to DFT's, to 45% of their starting temperature, and then to 300 K in a few ps. VASP, in r²SCAN+rVV10 without spin, then relaxed each glass's atoms and volume at 0 K. Springs kept the hot anions from pairing. So fast a quench leaves more disorder than a real glass has, and the composition may really crystallise or unmix.", "cell": "Number 1 of 6. One cell's values scatter about the glass's.", "atoms_in_the_cell": {"Ge": 13, "In": 2, "O": 56, "Zn": 27}, "structure": {"method": "A learned potential's quench, last relaxed in r²SCAN+rVV10 by our DFT code.", "cubic_cell_side_angstrom": 10.473, "positions_angstrom": {"Ge": [[3.26, 1.59, 2.49], [5.58, 8.32, 4.85], [1.7, 9.69, 7.74], [5.38, 5.3, 5.49], [2.92, 5.71, 0.64], [0.13, 9.53, 3.6], [6.27, 2.36, 2.62], [4.45, 9.97, 9.62], [0.5, 4.1, 0.64], [1.95, 1.95, 6.66], [9.82, 9.33, 9.91], [5.6, 2.06, 8.67], [2.73, 3.82, 4.56]], "In": [[3.15, 4.6, 8.09], [6.57, 9.66, 7.41]], "O": [[10.0, 6.75, 4.89], [5.97, 6.47, 4.23], [2.22, 4.15, 10.36], [6.17, 1.5, 7.09], [3.19, 7.31, 1.54], [4.95, 3.73, 8.63], [8.66, 8.02, 9.91], [8.98, 0.37, 9.65], [2.27, 8.26, 6.74], [0.69, 9.69, 5.25], [1.39, 5.53, 7.51], [6.71, 4.46, 6.23], [6.76, 3.98, 2.13], [8.77, 3.77, 4.46], [3.48, 0.58, 3.89], [0.36, 9.59, 0.81], [6.21, 1.95, 4.31], [0.36, 2.39, 10.28], [7.49, 1.18, 2.07], [6.21, 0.04, 9.36], [0.31, 8.75, 8.51], [8.9, 8.99, 3.6], [0.59, 0.77, 7.57], [6.14, 7.21, 1.38], [6.81, 2.56, 9.87], [1.19, 8.29, 2.95], [8.66, 1.13, 5.13], [8.59, 9.26, 7.0], [8.88, 5.93, 7.37], [3.58, 6.3, 9.49], [5.07, 8.46, 8.68], [5.15, 9.79, 5.84], [0.09, 0.72, 3.06], [1.25, 5.64, 1.5], [4.08, 1.25, 9.2], [4.8, 2.02, 1.74], [3.47, 2.84, 5.94], [6.9, 5.58, 9.67], [4.38, 4.89, 1.2], [1.95, 2.86, 8.14], [4.26, 5.93, 6.67], [1.11, 2.8, 5.33], [6.73, 7.82, 6.12], [1.99, 5.47, 4.5], [2.81, 0.36, 6.69], [2.3, 1.04, 1.15], [4.2, 9.69, 0.84], [8.89, 3.24, 7.61], [8.82, 6.3, 2.11], [9.88, 4.93, 10.0], [4.47, 4.43, 4.23], [6.36, 9.09, 3.42], [2.66, 9.55, 9.24], [10.18, 3.44, 2.09], [3.91, 8.18, 4.16], [2.48, 3.09, 2.99]], "Zn": [[8.98, 5.2, 5.61], [7.42, 0.89, 0.2], [2.78, 9.58, 5.04], [7.45, 4.64, 8.09], [10.09, 2.35, 4.1], [2.41, 2.12, 9.93], [4.76, 1.25, 5.44], [2.24, 9.09, 0.94], [9.7, 1.97, 8.75], [4.87, 8.49, 2.12], [0.1, 6.56, 2.9], [2.71, 6.87, 3.39], [7.63, 0.18, 3.79], [9.74, 0.16, 6.3], [8.57, 8.0, 5.39], [1.18, 6.63, 6.0], [0.26, 1.17, 1.26], [5.52, 5.57, 2.55], [5.57, 6.97, 9.98], [7.65, 7.79, 2.48], [10.3, 4.64, 8.09], [7.59, 2.63, 5.83], [3.65, 7.45, 7.8], [8.52, 6.16, 0.15], [8.6, 4.4, 2.64], [5.8, 4.15, 0.07], [9.15, 7.64, 7.99]]}}, "density": {"method": "The volume that VASP's r²SCAN+rVV10 gave after the learned potential's quench.", "known_error": "It was 4% from the measured density (root mean square) in 45 oxide glasses and dense films.", "g_per_cm3": 5.54}, "thermal_conductivity": {"method": "Calculated by the harmonic theory of Allen and Feldman, in r²SCAN+rVV10 without spin, by our plane-wave PAW DFT code. That relaxed the cell's atoms again at its volume, to 0.003 eV/Å, and found its force constants by perturbation theory, at 500 eV and Γ. They were interpolated to 4×4×4 wavevectors, with the long-ranged forces of the Born charges. A mode's diffusivity sums its couplings to the others by the heat flux, and we gave that sum's delta function a Gaussian's standard deviation of 1 meV, which is four spacings of the lower half of the modes. The modes have Bose–Einstein statistics, and the structure is frozen at every temperature. Anharmonicity, the long free paths of sound waves, any electrons' heat and a film's interfaces are left out.", "known_error": "It usually reads low, and it failed its check on films. For about 55 bulk oxide glasses at room temperature, it gave a median 0.8 of the measured value, and 0.65 to 1.1 for eight in ten. About a quarter of those were measured as diffusivities, which we multiplied by our own heat capacities. For 19 oxide and nitride films the median was 0.8 too, but that range was 0.5 to 1.6, and it predicted the changes between one laboratory's films no better than assuming none. In–Zn and In–Ga–Zn oxides read 0.45 to 0.75, and no oxide of Hf or Zr could be checked. Other temperatures are nearly unchecked, and the cold values can be much lower still, as Si₃N₄'s was at 100 K.", "at_300_k_w_per_m_k": 0.797, "along_x_y_and_z_at_300_k_w_per_m_k": [0.767, 0.822, 0.803], "by_temperature_w_per_m_k": {"100 K": 0.464, "150 K": 0.602, "200 K": 0.693, "250 K": 0.754, "300 K": 0.797, "400 K": 0.85, "500 K": 0.879, "600 K": 0.896}}, "dielectric_response": {"method": "Perturbation theory in r²SCAN+rVV10 by our DFT code, on a shifted 2×2×2 mesh, with the ions' part from the harmonic modes at Γ. One soft mode can dominate that part in a cell.", "known_error": "These weren't themselves checked against measurements. In 356 oxide cells both constants were a median 2% above those of a method in VASP, whose static constant erred by about 25% against measured oxides. That one was 1.6 to 1.8 times too high for five of nine films with much La or Zr, and only 0.4 to 0.6 of the four highest measured constants, those of Nb₂O₅, SrTa₂O₆, LaLuO₃ and a bismuth borate.", "electronic_dielectric_constant": 3.9, "static_dielectric_constant": 13.2, "mean_born_charges_e": {"Ge": 3.46, "In": 3.29, "O": -1.98, "Zn": 2.19}}, "run_times": ["r²SCAN+rVV10 relaxation, perturbation theory with a field and Allen–Feldman sums in our DFT code (98 atoms): 644 s on 16 vCPUs (AMD EPYC)."]}